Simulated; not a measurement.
{"what": "The passage of one H₂S molecule from the gas through hexagonal bilayer SiO₂ with no defect.", "series": ["Gases through hexagonal bilayer SiO₂ with no defect (the gas changes)", "H₂S through openings in hexagonal bilayer SiO₂ (the opening changes)", "H₂S through sheets with no defect (the sheet changes)"], "method": "Plane-wave PAW DFT in VASP 6.6.1, with Gaussian smearing of 0.01 eV, and a correction of the energy for the cell's dipole. Structures, and every value that names no other method, are from r²SCAN+rVV10 on Γ alone, at its own lattice constant. Structures, paths and vibrations are on quicker settings (450 eV, coarser grids and softer datasets), and the values under energies are single points at 500 eV. At each minimum and top the next lower total moment was tried too. So was the next higher, if the free guest and the empty sheet have that much, if moments were opposed, or if the gap for turning a spin was under 1.2 eV. Where a low-lying state had two or more unpaired electrons on separate atoms, one start with those opposed was tried as well. The values of HSE06+D3(BJ), rev-vdW-DF2, RPBE+D3(0) are single points at those structures, from r²SCAN+rVV10's lowest spin state and any of another total within 0.4 eV, and not their own minima or saddles. D3 is added by the library dftd3, with no three-body term. The periodic cell is neutral, with one guest, and the sheet free-standing, with no substrate or field. Spin is collinear, with no spin–orbit coupling. Energies are static, with no zero-point or thermal terms, except where they say so.", "search": "The learned potential PET-MAD-S 1.6 proposed the structures. It relaxed the gas from 36 random places and turns within the sheet, each at a fixed height and within 2.8 Å of the cell's middle, and from ten above it. From 6 of the lowest of those in which the gas and the sheet stayed whole, it pulled the gas out to both sides, which gave 6 whole ways through. r²SCAN+rVV10 followed the lowest from end to end, by our own optimiser: each image was relaxed across the path, with a spring to its proposed place, and the saddles of any highest humps were then converged with no spring. A saddle's order was tested only in the gas's own vibrations. Minima were relaxed in r²SCAN+rVV10 with every atom free and the cell fixed. No way was tried on which the gas comes out in pieces or changes atoms with the sheet, and reactions weren't searched for, so a lower route or minimum may exist.", "lab_check": "This kind missed four of its five marks against measurements, in r²SCAN+rVV10, one of them only for want of two rates. The barriers out of bilayer silica's cage for Ar, Kr and Xe are 1% under, 11% over and 22% over those that we infer from release temperatures on Ru (Zhong et al., Adv. Funct. Mater. 29, 1806583), so their rise from Ar to Xe is 57% too steep. Ten wells on graphene are 19% deeper in all than values scaled from graphite's, and neon's twice as deep. Three wells' heights are within 4%. Of twelve measured limits on rates through perfect sheets, ten are met, and for two we have no rate. We found no measured barrier for a known vacancy, boundary or hole, so those are unchecked.", "known_errors": "The search can miss a lower path or minimum. Eight random cases were searched again, harder and from another seed: seven gave the same within 2 meV, and one a top 16% higher. In cells 1.8 times as large, three cases on graphene and h-BN had tops and wells within 7%. The other functionals are at the main one's lattice constant, so part of their spread is strain. In graphene and h-BN, RPBE gains about 0.8 eV for each Å by which the sheet's bonds lengthen in all, which can be most of a low barrier, and rev-vdW-DF2 a third of that. On the chalcogenides that turns the relaxations' noise into up to 0.01 eV, or all of helium's well. ", "definitions": "Energies count from the free, relaxed gas and the empty sheet, unless they say otherwise. The path runs from above the sheet to below it. A height is that of the gas's centre of mass over the sheet's middle plane, as that lies about the opening. A well is a minimum in which the gas is whole, and none of its atoms lies within 1.2 times their covalent radii's sum of one of the sheet's. A minimum that fails that test counts as bonded, but for a noble gas's. The energy that is simply called the well's is that of the lowest before the path's first hump, or where the faces are alike, of any deeper one after its last, whose mirror image would come first. One within the opening is any between the first and last humps, and can lie outside the sheet. The contacts are the shortest, and the tightest for the atoms' covalent radii, and needn't be whole shells. An element's widening is the mean move, away from the gas and within the sheet's plane, of its atom that is nearest to the gas and any up to 0.3 Å further. A tilt is the angle of the line from its S to the mean of its H from the upward normal.", "empty_sheet": {"cell": "Si28O56", "lattice_constant_A": 5.261, "faces_are_alike": true, "widest_straight_channel_radius_to_the_nuclei_A": 2.61, "cell_moment_muB": 0, "gap_between_the_cells_levels_at_Γ_eV": {"r²SCAN+rVV10": 6.09, "HSE06+D3(BJ)": 7.34}}, "free_gas": {"bonds_A": ["S–H 1.340", "S–H 1.340"], "moment_muB": 0}, "energies": {"top_over_the_free_gas_eV": {"r²SCAN+rVV10": 2.04, "HSE06+D3(BJ)": 2.02, "rev-vdW-DF2": 2.01, "RPBE+D3(0)": 2.29}, "well_over_the_free_gas_eV": {"r²SCAN+rVV10": -0.165, "HSE06+D3(BJ)": -0.208, "rev-vdW-DF2": -0.15, "RPBE+D3(0)": -0.183}, "well_within_the_opening_over_the_free_gas_eV": {"r²SCAN+rVV10": 0.293, "HSE06+D3(BJ)": 0.383, "rev-vdW-DF2": 0.394, "RPBE+D3(0)": 0.503}, "top_over_the_well_eV": {"r²SCAN+rVV10": 2.2, "HSE06+D3(BJ)": 2.23, "rev-vdW-DF2": 2.16, "RPBE+D3(0)": 2.48}, "top_over_the_well_within_the_opening_eV": {"r²SCAN+rVV10": 1.74, "HSE06+D3(BJ)": 1.64, "rev-vdW-DF2": 1.62, "RPBE+D3(0)": 1.79}}, "the_gas's_vibrations_per_cm": {"about": "Harmonic, with the sheet held still, and negative where imaginary. Those under about 100 are within the noise.", "free": [1201, 2704, 2717], "at_the_top": [271, 287, 334, 383, 395, 1204, 2679, 2738], "along_the_path": -171}, "what_zero_point_energy_would_add_to_the_top_eV": 0.103, "well_before_the_top": {"height_A": 4.94, "tilt_degrees": 151, "own_bonds_A": ["S–H 1.340", "S–H 1.340"], "closest_contacts_A": ["H to O 2.52", "H to O 2.54", "H to Si 3.32", "H to Si 3.34"], "bader_charge_e": 0.0, "largest_move_of_a_sheet_atom_A": 0.02, "cell_moment_muB": 0, "gap_between_the_cells_levels_at_Γ_eV": {"r²SCAN+rVV10": 4.02, "HSE06+D3(BJ)": 4.97}}, "well_within_the_opening": {"height_A": -0.01, "tilt_degrees": 45, "own_bonds_A": ["S–H 1.330", "S–H 1.341"], "closest_contacts_A": ["H to O 2.05", "H to Si 2.53", "S to Si 3.31", "S to Si 3.34", "H to Si 2.60", "S to Si 3.37"], "bader_charge_e": 0.01, "widening_A": {"O": 0.1, "Si": 0.03}, "largest_move_of_a_sheet_atom_A": 0.14, "cell_moment_muB": 0, "gap_between_the_cells_levels_at_Γ_eV": {"r²SCAN+rVV10": 5.21, "HSE06+D3(BJ)": 6.17}}, "top_of_the_path": {"height_A": -2.18, "tilt_degrees": 81, "own_bonds_A": ["S–H 1.331", "S–H 1.339"], "closest_contacts_A": ["H to O 2.07", "H to O 2.41", "H to O 2.57", "H to O 2.58", "H to Si 2.62", "S to Si 3.03", "S to Si 3.04", "S to O 2.65", "S to Si 3.11", "S to Si 3.12", "S to Si 3.25"], "bader_charge_e": 0.04, "widening_A": {"O": 0.17, "Si": 0.05}, "largest_move_of_a_sheet_atom_A": 0.27, "cell_moment_muB": 0, "gap_between_the_cells_levels_at_Γ_eV": {"r²SCAN+rVV10": 4.42, "HSE06+D3(BJ)": 5.41}, "energy_of_deforming_the_sheet_alone_eV": 0.57}, "path": {"about": "In r²SCAN+rVV10 on the quicker settings, with the smearing's entropy. Here energies count from the first image, in which the gas is already near the sheet, at about -0.09 eV from the free gas. The images include the saddles that were climbed. The others are only roughly relaxed, on springs, and can lie a few per cent over those. Of two humps that mirror each other only one was climbed. ", "images_height_A": [5.93, 5.33, 4.71, 4.01, 3.32, 2.72, 2.09, 1.46, 0.83, 0.26, -0.03, 0.02, 0.04, -0.25, -0.9, -1.54, -2.18, -2.85, -3.48, -4.1, -4.71, -5.32, -5.92], "images_eV": [0.0, -0.05, -0.07, 0.02, 0.49, 1.33, 1.93, 1.8, 1.17, 0.64, 0.39, 0.46, 0.4, 0.42, 0.79, 1.57, 2.13, 1.5, 0.59, 0.08, -0.07, -0.05, 0.0], "images_tilt_degrees": [140, 143, 135, 71, 48, 5, 2, 10, 4, 11, 46, 89, 134, 124, 115, 105, 81, 62, 56, 49, 34, 34, 36], "saddles": [{"height_A": -2.18, "eV": 2.13}]}, "structures": {"about": "Cartesian positions in Å, from r²SCAN+rVV10, of the guest and then of 24 of the sheet's atoms about its way.", "cell": [[13.154, 4.557, 0.0], [-10.523, 9.113, 0.0], [0.0, 0.0, 18.0]], "empty": ["Si 0.00 3.04 1.61", "O 0.00 3.04 0.00", "Si 0.00 3.04 -1.61", "Si 2.63 1.52 1.61", "O 2.63 1.52 0.00", "Si 2.63 1.52 -1.61", "O 1.33 2.30 2.15", "O 1.30 2.26 -2.15", "O 2.61 0.00 2.15", "O 2.65 0.00 -2.15", "O -1.30 2.26 2.15", "O -1.33 2.30 -2.15", "Si 0.00 -3.04 1.61", "O 0.00 -3.04 0.00", "Si 0.00 -3.04 -1.61", "O -1.30 -2.26 2.15", "O -1.33 -2.30 -2.15", "O -2.65 0.00 2.15", "O -2.61 0.00 -2.15", "Si 2.63 -1.52 1.61", "O 2.63 -1.52 0.00", "Si 2.63 -1.52 -1.61", "O 1.33 -2.30 2.15", "O 1.30 -2.26 -2.15"], "well_before_the_top": ["S 0.02 -0.02 4.98", "H -0.61 -0.90 4.19", "H 1.06 0.07 4.14", "Si 0.00 3.04 1.62", "O 0.01 3.04 0.00", "Si 0.00 3.04 -1.61", "Si 2.63 1.52 1.61", "O 2.63 1.51 0.00", "Si 2.63 1.52 -1.62", "O 1.34 2.31 2.15", "O 1.30 2.25 -2.15", "O 2.59 0.00 2.15", "O 2.66 0.00 -2.15", "O -1.30 2.26 2.14", "O -1.33 2.30 -2.14", "Si 0.00 -3.04 1.61", "O 0.00 -3.03 0.00", "Si 0.00 -3.04 -1.62", "O -1.30 -2.24 2.15", "O -1.33 -2.30 -2.15", "O -2.66 0.00 2.15", "O -2.60 0.00 -2.15", "Si 2.63 -1.52 1.61", "O 2.63 -1.51 0.00", "Si 2.63 -1.52 -1.62", "O 1.33 -2.30 2.15", "O 1.30 -2.25 -2.15"], "well_within_the_opening": ["S 0.14 -0.03 -0.05", "H -1.17 0.22 -0.07", "H 0.16 -0.04 1.29", "Si 0.00 3.06 1.60", "O -0.02 3.16 0.00", "Si 0.00 3.06 -1.61", "Si 2.65 1.54 1.61", "O 2.74 1.57 0.00", "Si 2.65 1.53 -1.61", "O 1.33 2.32 2.12", "O 1.34 2.32 -2.12", "O 2.59 0.00 2.12", "O 2.61 0.00 -2.13", "O -1.30 2.25 2.12", "O -1.31 2.25 -2.12", "Si 0.01 -3.07 1.60", "O 0.00 -3.18 0.00", "Si 0.01 -3.06 -1.61", "O -1.30 -2.26 2.12", "O -1.30 -2.26 -2.12", "O -2.65 0.00 2.11", "O -2.66 0.00 -2.11", "Si 2.66 -1.53 1.61", "O 2.72 -1.55 0.00", "Si 2.65 -1.52 -1.61", "O 1.34 -2.31 2.12", "O 1.34 -2.32 -2.12"], "top_of_the_path": ["S 0.12 0.00 -2.20", "H -0.92 -0.01 -3.03", "H -0.61 -0.03 -1.08", "Si -0.01 3.03 1.60", "O -0.02 3.01 -0.02", "Si -0.01 3.06 -1.63", "Si 2.62 1.52 1.60", "O 2.61 1.53 -0.01", "Si 2.66 1.56 -1.63", "O 1.33 2.31 2.14", "O 1.42 2.49 -2.14", "O 2.59 0.00 2.13", "O 2.78 0.01 -2.14", "O -1.30 2.24 2.14", "O -1.40 2.37 -2.15", "Si 0.01 -3.03 1.60", "O 0.01 -3.01 -0.02", "Si 0.03 -3.06 -1.63", "O -1.29 -2.24 2.14", "O -1.36 -2.38 -2.15", "O -2.67 -0.01 2.15", "O -2.78 -0.02 -2.13", "Si 2.64 -1.52 1.60", "O 2.64 -1.51 -0.01", "Si 2.69 -1.53 -1.63", "O 1.34 -2.31 2.14", "O 1.46 -2.48 -2.14"]}, "run_times": ["r²SCAN+rVV10 relaxations of the perfect sheet's unit in VASP, at eight lattice constants (12 atoms): 2,775 s on 8 vCPUs (AMD EPYC).", "r²SCAN+rVV10 relaxation in VASP, with any trials of other spin states, 5 runs (84 to 87 atoms): 562 to 1,955 s each on 16 vCPUs (AMD EPYC).", "r²SCAN+rVV10 relaxation in VASP, with any trials of other spin states (3 atoms): 152 s on 8 vCPUs (AMD EPYC).", "a search for resting places and paths, by the learned potential PET-MAD-S 1.6 (87 atoms): 2,145 s on 8 vCPUs (Intel Xeon).", "r²SCAN+rVV10 relaxation of one image across its path, in VASP, 23 runs (87 atoms): 152 to 1,141 s each on 16 vCPUs (AMD EPYC, Intel Xeon).", "r²SCAN+rVV10 search for a saddle in VASP, with the guest's vibrations and any trials of other spin states there (87 atoms): 2,394 s on 16 vCPUs (AMD EPYC).", "single points in VASP, with any trials of other spin states, by r²SCAN+rVV10, rev-vdW-DF2, RPBE+D3(0), 4 runs (84 to 87 atoms): 644 to 1,288 s each on 16 vCPUs (AMD EPYC, Intel Xeon).", "single points in VASP, with any trials of other spin states, by r²SCAN+rVV10, HSE06+D3(BJ), 4 runs (84 to 87 atoms): 429 to 1,194 s each on 32 vCPUs (AMD EPYC, Intel Xeon).", "single points in VASP, with any trials of other spin states, by r²SCAN+rVV10 (84 atoms): 272 s on 16 vCPUs (Intel Xeon).", "the guest's vibrations by finite differences, in r²SCAN+rVV10, in VASP (3 atoms): 660 s on 8 vCPUs (AMD EPYC).", "single points in VASP, with any trials of other spin states, by r²SCAN+rVV10, rev-vdW-DF2, RPBE+D3(0) (3 atoms): 184 s on 8 vCPUs (AMD EPYC).", "single points in VASP, with any trials of other spin states, by r²SCAN+rVV10, HSE06+D3(BJ) (3 atoms): 128 s on 8 vCPUs (AMD EPYC).", "single points in VASP, with any trials of other spin states, by r²SCAN+rVV10 (3 atoms): 59 s on 8 vCPUs (AMD EPYC)."]}